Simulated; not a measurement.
{"formula": "Tl2HfI5Cl", "space_group": "I4mm", "property": "electric field gradients and quadrupole couplings", "method": {"name": "r²SCAN+rVV10", "program": "dft", "known_error": "In our tests on 74 crystals, 83 quadrupole couplings of various elements lay typically 10% from the measured ones, and within 25% four times in five, though small ones can be far off."}, "notes": ["The gradients are for atoms at rest. Vzz is the tensor's principal value of largest size. A coupling is the size of eQVzz/h, for the isotope's tabulated quadrupole moment Q (Stone, IAEA, INDC(NDS)-0833, 2021). A site's number counts its element's sites in the structure's order.", "Spin–orbit coupling is left out, which can move the gradients at and beside Tl, Hf and I. In our tests it moved some heavy elements' by next to nothing, and Bi's in Bi₂Se₃ by over half.", "We haven't compared a gradient at Tl with measurement, so the known error doesn't cover it.", "The remaining notes are on the crystal's structure and ground state.", "The gap of a halide in r²SCAN+rVV10 is typically 25 to 35% too narrow, by our tests.", "With spin–orbit coupling a gap in r²SCAN+rVV10 is usually too narrow, so it needn't be nearer the real one than the gap without."], "caution": "The crystal's structure or ground state is in some doubt; see the notes after the results.", "values": {"sites": {"Tl": {"Vzz_1e21_V_per_m2": 1.87, "asymmetry": 0.21}, "Hf": {"Vzz_1e21_V_per_m2": -17.7, "asymmetry": 0.0, "isotope": "177Hf", "quadrupole_coupling_size_MHz": 1440, "highest_NQR_line_MHz": 308}, "I1": {"Vzz_1e21_V_per_m2": 15.7, "asymmetry": 0.0, "isotope": "127I", "quadrupole_coupling_size_MHz": 261, "highest_NQR_line_MHz": 78.2}, "I2": {"Vzz_1e21_V_per_m2": 15.6, "asymmetry": 0.53, "isotope": "127I", "quadrupole_coupling_size_MHz": 259, "highest_NQR_line_MHz": 74.2}, "Cl": {"Vzz_1e21_V_per_m2": 3.95, "asymmetry": 0.0, "Vzz_axis": "along c (towards a neighbouring Hf)", "isotope": "35Cl", "quadrupole_coupling_size_MHz": 7.8, "highest_NQR_line_MHz": 3.9}}}, "structure": {"cell": {"a": 8.081, "c": 10.453}, "sites": [["Tl", "4b", 0, 0.5, 0], ["Hf", "2a", 0, 0, 0.2332], ["I", "2a", 0, 0, 0.9651], ["I", "8c", 0.2488, 0.2488, 0.2227], ["Cl", "2a", 0, 0, 0.4619]], "relaxed_in": "r²SCAN+rVV10", "starting_structure": "a calculated one from the Alexandria database"}, "ground_state": {"method": "r²SCAN+rVV10", "program": "dft", "energy_above_hull_meV_per_atom": 46, "magnetic_order": "none"}, "notes_on_the_results": {"notes": ["By Löwdin's projections, Cl's p orbital along the axis of Vzz holds 1.75 electrons, and the two across it 1.83 each on average. These counts move charge from anions to cations, so they compare only between sites with like neighbours, and to about 0.03 electron. In our tests an imbalance of under 0.2 electron followed the gradient poorly.", "The remaining notes are on the crystal's structure and ground state.", "The crystal's relaxation moved far from the starting structure.", "The crystal's strongest bonds, judged by their lengths, formed layers before its relaxation, and now form a three-dimensional network."]}, "run_times": {"this_property": ["r²SCAN+rVV10 single point with electric field gradients (9 atoms, 5×5×5 k-mesh): 32 s on 4 vCPUs (Intel Xeon).", "r²SCAN+rVV10 single point (9 atoms, 5×5×5 k-mesh): 33 s on 4 vCPUs (Intel Xeon).", "Together these used 4.3 vCPU-minutes."]}}